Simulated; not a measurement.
{"formula": "MgZnS2", "space_group": "P-4m2", "property": "point defect", "of": {"defect": "S vacancy"}, "method": {"name": "r²SCAN supercell at one k-point, searched from several starting structures in PBEsol, corrected for its size, and set against HSE06's band edges", "program": "VASP 6.6.1, with our DFT code for the band edges and the permittivity, and pydefect 0.10.1 for the correction", "known_error": "Seven anion vacancies' levels were 0.6 eV from measured ones on average; formation energies were 0.5 eV off for Schottky and Frenkel pairs, nearly all in halides, and a like calculation of neutral oxygen vacancies was 0.8 eV off."}, "notes": ["Charges from +2 to −2 were calculated, in a supercell of 48 atoms whose images lie 10.3 Å apart. There, at one mean-value k-point, away from Γ, VASP relaxed 13 defect structures with PBEsol, and then, with r²SCAN, the best at each charge that the defect held. A relaxation stops, often at its first step in the second functional, once it is predicted to gain under 4 meV more in the first or 8 meV in the second, and that gain is counted. One that runs out of steps may have up to 50 meV left. The size correction (after Kumagai and Oba) uses a static permittivity of 7.2 to 7.5 by axis.", "The remaining notes are on the crystal's structure and ground state.", "The gap in r²SCAN is typically 20 to 30% too narrow, by our tests."], "caution": "Some of these results are doubtful; see the notes after them.", "structure": {"cell": {"a": 3.901, "c": 5.545}, "sites": [["Mg", "1a", 0, 0, 0], ["Zn", "1c", 0.5, 0.5, 0.5], ["S", "2g", 0, 0.5, 0.2626]], "relaxed_in": "r²SCAN", "starting_structure": "a calculated one from the Materials Project"}, "values": {"host_band_gap_eV": 3.81, "stable_charges": [2, 0, -1], "further_charges_may_be_stable": true, "transition_levels": [{"charges": "+2/0", "above_valence_band_eV": 2.02, "below_conduction_band_eV": 1.79}, {"charges": "0/-1", "above_valence_band_eV": 3.45, "below_conduction_band_eV": 0.36}], "formation_energy_with_fermi_level_at_valence_band_top_eV": {"+2": -1.61, "+1": 0.46, "0": 2.43, "-1": 5.88, "-2": 9.73}, "formation_energy_with_fermi_level_in_mid_gap_eV": 2.2, "growth_for_these_energies": {"favours_the_defect": "most", "chemical_potentials_from_elements_at_0_K_eV": {"S": -1.96}, "in_equilibrium_with": ["the phases into which the crystal would decompose, in its place", "elemental Zn", "solid ZnS from the Materials Project"]}, "opposite_growth": {"chemical_potentials_from_elements_at_0_K_eV": {"S": 0.0}, "in_equilibrium_with": ["the phases into which the crystal would decompose, in its place", "elemental S"], "adds_to_formation_energy_eV": 1.96}, "unpaired_electrons": {"+2": 0, "0": 0, "-1": 1}, "capture_of_a_carrier": {"charge_before": 0, "captures": "hole", "zero_phonon_line_eV": 1.97, "relaxation_energy_eV": 1.25, "mean_phonon_energy_meV": 20, "huang_rhys_factor": 61.0, "classical_barrier_to_nonradiative_capture_eV": 0.1, "emission_peak_if_radiative_eV": 0.72, "emission_width_at_300_K_eV": 0.61}}, "ground_state": {"method": "r²SCAN", "program": "our DFT code", "energy_above_hull_meV_per_atom": 31, "magnetic_order": "none"}, "notes_on_the_results": {"notes": ["Aligned by the mean electrostatic potential, HSE06's valence-band top lies 0.46 eV below r²SCAN's, and its conduction-band bottom 0.13 eV above r²SCAN's, whose gap is 3.22 eV with the supercell's settings. Unless it is said below, a deep level stays put while those edges move, so its depth changes by that edge's shift.", "The level (+2/0) takes more than one electron at once, but there the charge +1 lies 0.05 eV higher, so near that a negative U isn't shown.", "At a charge of +2, its 2 nearest Zn (at first 2.35 Å away) move about 0.65 Å outwards, and its 2 nearest Mg (at first 2.43 Å away) move about 0.55 Å outwards. At a charge of 0, its 2 nearest Zn (at first 2.35 Å away) move by 0.2 to 0.4 Å inwards, and its 2 nearest Mg (at first 2.43 Å away) move about 0.25 Å inwards. At a charge of −1, with one unpaired electron and 57% of the atoms' spin on two Zn, its 2 nearest Zn (at first 2.35 Å away) move about 0.4 Å inwards, and its 2 nearest Mg (at first 2.43 Å away) move about 0.45 Å inwards.", "These energies put the crystal 31 meV per atom above its competing phases of other formulas, so it is taken as level with them, which narrows the chemical potentials' range or fixes them.", "At a charge of 0 the defect can capture a hole from the valence-band top, which frees 1.97 eV. The atoms then move, by 8.8 amu^½ Å in mass-weighted distance, and give 1.25 eV to phonons, so the emission peaks at 0.72 eV. Of that relaxation, 0.17 eV is the correction for the cell's size, mostly for the ions' polarisation beyond it. The motion and its forces are only those within the cell. By the forces that set off that motion, the phonons' mean energy is 20 meV, and so the Huang–Rhys factor is 61. That makes the band 0.38 eV wide at half its height in the cold, and 0.61 eV at 300 K. The two states' parabolas cross 0.10 eV up, which is the classical barrier to capture without light. Any error in HSE06's gap passes into these energies. This capture is at the level (+1/0), 1.97 eV above the valence-band top and 1.84 eV below the conduction-band bottom. That isn't among the levels above, since the state at a charge of +1 misses being stable by 0.05 eV where it comes nearest. In that state, with one unpaired electron and 36% of the atoms' spin on two Mg and one Zn, its 2 nearest Zn (at first 2.35 Å away) move about 0.45 Å outwards, and its 2 nearest Mg (at first 2.43 Å away) move about 0.1 Å inwards. Stiff modes rule the phonons' mean energy, so the Huang–Rhys factor is a lower bound. In our tests in GaN, this method's emission peaks were 0.15 to 0.9 eV too low.", "With the Fermi level less than 0.81 eV above the valence-band top its energy is below zero, so it would form until it had pushed the Fermi level back.", "HSE06 often makes so wide a gap too narrow, by a few tenths of an eV or, in the widest, by over 2 eV, so levels may lie further from one edge or both than is given, and one just inside the true gap may be missed. The edges' error also passes into the formation energies of charged states, and of those with a shallow or localised carrier."]}, "run_times": {"this_property": ["Our DFT code, r²SCAN single point (4 atoms, 96 k-points): 4 s on 4 vCPUs (AMD EPYC).", "Our DFT code, HSE06 single point (4 atoms, 64 k-points): 4 s on 16 vCPUs (AMD EPYC).", "Our DFT code, r²SCAN single point with band energies (4 atoms, 216 k-points, bands at 4 k-points): 5 s on 4 vCPUs (Intel Xeon 6975P-C).", "Our DFT code, r²SCAN DFPT Γ-point phonons, permittivity and Born charges with their ground state (4 atoms, 96 k-points, further k-points of its own for the field's response): 24 s on 4 vCPUs (Intel Xeon 6975P-C).", "pydefect, finite-size charge corrections, 16 runs: 1 to 3 s each on 4 vCPUs, summing to 36 s.", "Its runs, timed or not, include those on the perfect crystal, and any on an element, but not those behind its hull of competing phases."]}}